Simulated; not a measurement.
{"formula": "Sr2RuO4", "space_group": "I4/mmm", "property": "plasma frequency and Fermi velocity", "method": {"name": "r²SCAN", "program": "The DFT code and BoltzTraP2 26.3.1", "known_error": "In our tests on 28 metals, its plasma frequencies missed the measured ones by 13% in the median and were mostly too high, most of all in the magnets Fe and FeSn, at 1.7 and 2.6 times the measured."}, "notes": ["BoltzTraP2 interpolated the bands from 525 irreducible k-points. The sums over the Fermi surface are at 300 K, without spin–orbit coupling. The plasma frequency is Drude's, unscreened. All electrons are taken to have one mean free path λ, which isn't calculated. Correlations that make electrons heavier are left out.", "These are the figures of the magnetic order that is given, and can change much with that order.", "The remaining notes are on the crystal's structure and ground state.", "Without a U, r²SCAN can turn an insulating oxide or halide with moments into a metal.", "r²SCAN can give a metal moments that are too large, or that the real one lacks, and can choose the wrong order."], "caution": "The crystal's structure or ground state is in some doubt; see the notes after the results.", "values": {"plasma_frequency_eV": 2.5, "rms_fermi_velocity_1e5_m_per_s": 3.94, "resistivity_times_mean_free_path_1e-16_ohm_m2": 33.0, "lowest_plasma_frequency_eV": 0.53, "highest_plasma_frequency_eV": 3.04, "resistivity_times_mean_free_path_along_best_axis_1e-16_ohm_m2": 22.5, "resistivity_times_mean_free_path_along_worst_axis_1e-16_ohm_m2": 476, "spin_polarisation_of_current_percent": -100}, "measured": ["The measured plasma energy is 3.4 eV, in the basal plane, the total of two Drude terms, at 290 K, by reflectivity and ellipsometry, on a single crystal (Stricker et al., arXiv:1403.5445, 2014).", "Measured: plasma energy 3.4 eV (in the basal plane, 290 K, reflectivity and ellipsometry)."], "structure": {"cell": {"a": 3.89, "c": 12.691}, "sites": [["Sr", "4e", 0, 0, 0.3538], ["Ru", "2a", 0, 0, 0], ["O", "4c", 0, 0.5, 0], ["O", "4e", 0, 0, 0.1618]], "relaxed_in": "r²SCAN", "starting_structure": "a measured one from the Crystallography Open Database"}, "ground_state": {"method": "r²SCAN", "program": "dft", "energy_above_hull_meV_per_atom": 0, "magnetic_order": "ferromagnetic", "kind_of_order_is_decided_in_this_method": false}, "notes_on_the_results": {"notes": ["The plasma frequency is 3.04 eV in the ab plane and 0.53 along c, with a root mean square of 2.50.", "The resistivity times λ is 22.5 × 10⁻¹⁶ Ω m² in the ab plane and 476 along c, with a harmonic mean of 33.0.", "The mean plasma frequency is 0.03 eV for the majority spin and 2.50 eV for the minority spin, which add in squares. In these sums the two spins have 0.00 and 0.21 states per eV and atom. With one relaxation time, the current's spin polarisation is 100%, in favour of the minority spin.", "The remaining notes are on the crystal's structure and ground state.", "The magnetic order is undecided, since the lowest states are too close to rank with confidence.", "The Ru ions lie on a symmetry axis and, by a rough count from the net moment, may have their d level partly filled, and no run started from a Jahn–Teller distortion that alternates from ion to ion. So r²SCAN could have missed a gap that needs such a distortion, or an order of the orbitals or charges.", "The ground state leaves out spin–orbit coupling, which is strong on Ru, and can change or remove the moments, and with them the order and any gap."]}, "run_times": {"this_property": ["r²SCAN single point with band energies, 5 runs (7 atoms, 1,600 k-points, spin-polarised): from 12 s (bands at 210 k-points) to 35 s (bands at 320 k-points) on 16 vCPUs (AMD EPYC), summing to 2.0 min.", "BoltzTraP2, band interpolation and Boltzmann transport, 3 runs (7 atoms, 7 bands): from 6 s (87 irreducible k-points) to 7 s (525 irreducible k-points) on 4 vCPUs (AMD EPYC), summing to 19 s.", "Together these used 34 vCPU-minutes."]}}